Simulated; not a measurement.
{"formula": "SrCaZn2Si2", "space_group": "P-3m1", "property": "relaxed structure and formation energy", "method": {"name": "r²SCAN", "program": "dft", "known_error": "On alloys and other crystals with few anions or none in our tests, it missed measured formation enthalpies by 0.05 eV per atom and volumes by 1.5% on average. Its competing phases and elements may have used one too. Put on one zero, their energies agreed within 0.13 meV per atom in nine of ten, but about one magnetic run in fifty ended in another state."}, "notes": ["A learned potential took the relaxation's first steps, and DFT finished it. No distortion of lower symmetry was looked for, except any that an order of spins or orbitals brings, so the crystal may be unstable against one.", "The hull is built from a list of measured and predicted phases of these elements, in the same method. Most of those were relaxed by a learned potential and then loosely by DFT, which in a few left the potential's cell as it was.", "The states at the Fermi level are averaged over about 0.1 eV.", "The formation energy is relative to fcc Sr (ferromagnetic in r²SCAN, unlike the real metal; the moments lower that metal by about 8 meV per Sr atom), fcc Ca, hcp Zn and diamond Si.", "Our list of phases has no other structure of this formula, so none was compared."], "structure": {"cell": {"a": 4.235, "c": 8.647}, "sites": [["Sr", "1a", 0, 0, 0], ["Ca", "1b", 0, 0, 0.5], ["Zn", "2d", "1/3", "2/3", 0.2663], ["Si", "2d", "1/3", "2/3", 0.7383]], "relaxed_in": "r²SCAN", "before_relaxation": {"source": "a calculated one from the Open Quantum Materials Database", "space_group": "P-3m1", "cell": {"a": 4.259, "c": 8.599}, "sites": [["Sr", "1a", 0, 0, 0], ["Ca", "1b", 0, 0, 0.5], ["Zn", "2d", "1/3", "2/3", 0.2656], ["Si", "2d", "1/3", "2/3", 0.7372]]}}, "values": {"formation_energy_eV_per_atom": -0.524, "energy_above_hull_meV_per_atom": 0, "cohesive_energy_eV_per_atom": 3.22, "band_gap_eV": 0.0, "states_at_fermi_level_per_eV_per_atom": 0.16, "unenhanced_sommerfeld_coefficient_mJ_per_K2_per_mol_of_atoms": 0.38, "density_g_per_cm3": 3.89, "volume_Å3_per_atom": 22.39, "magnetic_order": "none", "dimensions_of_bonding": 3, "is_polar": false, "nearest_neighbours_Å": {"Zn–Si": 2.45, "Ca–Zn": 3.17, "Sr–Si": 3.33}, "neighbours": {"Sr": "6 Si at 3.33 Å and 6 Zn at 3.36 Å", "Ca": "6 Zn at 3.17 Å and 6 Si at 3.20 Å", "Zn": "3 Si at 2.45 Å, 3 Ca at 3.17 Å and 3 Sr at 3.36 Å", "Si": "3 Zn at 2.45 Å, 3 Ca at 3.20 Å and 3 Sr at 3.33 Å"}, "lowest_mixture_of_other_formulas": [{"formula": "CaZnSi", "space_group": "P6_3/mmc", "share_of_atoms": 0.5, "formation_energy_eV_per_atom": -0.53, "structure_is_from": "the Materials Project"}, {"formula": "SrZnSi", "space_group": "P6_3/mmc", "share_of_atoms": 0.5, "formation_energy_eV_per_atom": -0.519, "structure_is_from": "the Materials Project"}], "energy_above_that_mixture_meV_per_atom": 0}, "notes_on_the_results": {"notes": ["The relaxed crystal is itself among the listed phases, one from Alexandria.", "No lower state came from starting with parallel spins.", "It has no gap, as the valence and conduction bands overlap, by at least 0.48 eV."]}, "run_times": {"relaxation_and_ground_state": ["The learned potential PET-MAD, first guess at the structure, which DFT may not use (6 atoms): 18 s on 4 vCPUs (Intel Xeon).", "r²SCAN single point, 5 runs (6 atoms): from 8 s (243 k-points, light settings) to 14 s (882 k-points) on 4 vCPUs (AMD EPYC), summing to 50 s.", "r²SCAN relaxation (6 atoms, 375 k-points, 5 steps): 12 s on 4 vCPUs (AMD EPYC).", "r²SCAN single point with band energies, 2 runs (6 atoms, 405 k-points): 10 s (bands at 15 k-points) and 11 s (bands at 212 k-points) on 4 vCPUs (AMD EPYC).", "r²SCAN single point with band energies (6 atoms, 405 k-points, bands at 583 k-points): 11 s on 16 vCPUs (AMD EPYC).", "Together these used 9.7 vCPU-minutes."]}}